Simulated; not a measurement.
{"formula": "Hg3GaAsSCl4", "space_group": "P6_3mc", "property": "electric field gradients and quadrupole couplings", "method": {"name": "r²SCAN+rVV10", "program": "dft", "known_error": "These runs use's own PAW data, which differ from the ground state's."}, "notes": ["The gradients are for atoms at rest. Vzz is the tensor's principal value of largest size. A coupling is the size of eQVzz/h, for the isotope's tabulated quadrupole moment Q (Stone, IAEA, INDC(NDS)-0833, 2021). A site's number counts its element's sites in the structure's order.", "Spin–orbit coupling is left out, which can move the gradients at and beside Hg. In our tests it moved some heavy elements' by next to nothing, and Bi's in Bi₂Se₃ by over half.", "We haven't compared a gradient at Hg with measurement, so the known error doesn't cover it.", "The remaining notes are on the crystal's structure and ground state.", "The gap in r²SCAN+rVV10 is typically 20 to 30% too narrow, by our tests."], "structure": {"cell": {"a": 7.216, "c": 11.918}, "sites": [["Hg", "6c", 0.4983, 0.5017, 0], ["Ga", "2a", 0, 0, 0.1968], ["As", "2b", "1/3", "2/3", 0.8848], ["S", "2b", "1/3", "2/3", 0.6009], ["Cl", "2a", 0, 0, 0.0111], ["Cl", "6c", 0.1671, 0.8329, 0.2489]], "relaxed_in": "r²SCAN+rVV10", "starting_structure": "a calculated one from the Materials Project"}, "values": {"sites": {"Hg": {"Vzz_1e21_V_per_m2": -70.1, "asymmetry": 0.05, "Vzz_axis": "along its bonds to As and S", "isotope": "201Hg", "quadrupole_coupling_size_MHz": 656, "highest_NQR_line_MHz": 328}, "Ga": {"Vzz_1e21_V_per_m2": 2.47, "asymmetry": 0.0, "isotope": "69Ga", "quadrupole_coupling_size_MHz": 10.2, "highest_NQR_line_MHz": 5.1}, "As": {"Vzz_1e21_V_per_m2": -3.41, "asymmetry": 0.0, "isotope": "75As", "quadrupole_coupling_size_MHz": 25.6, "highest_NQR_line_MHz": 12.8}, "S": {"Vzz_1e21_V_per_m2": -4.3, "asymmetry": 0.0, "isotope": "33S", "quadrupole_coupling_size_MHz": 7.21, "highest_NQR_line_MHz": 3.61}, "Cl1": {"Vzz_1e21_V_per_m2": 14.4, "asymmetry": 0.0, "isotope": "35Cl", "quadrupole_coupling_size_MHz": 28.5, "highest_NQR_line_MHz": 14.2}, "Cl2": {"Vzz_1e21_V_per_m2": 17.0, "asymmetry": 0.1, "isotope": "35Cl", "quadrupole_coupling_size_MHz": 33.5, "highest_NQR_line_MHz": 16.8}}}, "ground_state": {"method": "r²SCAN+rVV10", "program": "dft", "energy_above_hull_meV_per_atom": 0, "magnetic_order": "none"}, "notes_on_the_results": {"notes": ["Among the atoms of Hg, Vzz lies along 6 different directions.", "The remaining notes are on the crystal's structure and ground state.", "The crystal's relaxation began in space group P3m1 with 20 atoms in the primitive cell, and ended within 0.03 Å of the higher symmetry of space group P6_3mc."]}, "run_times": {"this_property": ["r²SCAN+rVV10 single point with electric field gradients (20 atoms, 100 k-points): 72 s on 4 vCPUs (Intel Xeon)."]}}